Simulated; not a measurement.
{"formula": "NaBe2GaF8", "space_group": "C2/m", "property": "Bader charges", "method": {"name": "r²SCAN, with Bader's analysis of the density", "program": "our DFT code", "known_error": "In our tests on over 100 crystals, our DFT code's and VASP's mean charges of an element differed by 0.01 e in the median, and by about 0.3 e at most, in perchlorates, where our DFT code's match a calculation with all the electrons."}, "notes": ["Sites are numbered by element in the order of the structure's list, and are given only where an element's atoms differ by 0.05 e or more.", "A Bader charge is not an oxidation state: in a salt it's usually smaller, and in an alloy it also counts how the atoms share the space.", "Our own script averages the atoms' charges, and gives any maximum of the density on a bond between two like atoms of a non-metal or metalloid to those atoms.", "The remaining notes are on the crystal's structure and ground state.", "The gap of a halide in r²SCAN is typically 25 to 35% too narrow, by our tests."], "structure": {"cell": {"a": 7.773, "b": 5.231, "c": 6.933, "beta": 89.36}, "sites": [["Na", "2a", 0, 0, 0], ["Be", "4i", 0.3608, 0, 0.2763], ["Ga", "2c", 0, 0, 0.5], ["F", "4i", 0.2372, 0, 0.4576], ["F", "4i", 0.2776, 0, 0.0878], ["F", "8j", 0.0228, 0.2519, 0.6963]], "relaxed_in": "r²SCAN", "starting_structure": "a calculated one from the Alexandria database"}, "values": {"mean_charges_e": {"Na": 0.93, "Be": 1.79, "Ga": 2.24, "F": -0.84}, "charges_of_unlike_sites_e": {"F1": -0.82, "F2": -0.89, "F3": -0.83}, "mean_basin_volumes_Å3": {"Na": 9.1, "Be": 1.3, "Ga": 6.3, "F": 15.1}}, "ground_state": {"method": "r²SCAN", "program": "our DFT code", "energy_above_hull_meV_per_atom": 39, "magnetic_order": "none"}, "run_times": {"this_property": ["Our DFT code, r²SCAN single point with Bader charges (12 atoms, 288 k-points): 23 s on 4 vCPUs (Intel Xeon)."]}}